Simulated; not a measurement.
{"formula": "SrZnAsF", "space_group": "P4/nmm", "property": "band gap", "method": {"name": "HSE06, without phonons or spin–orbit coupling, but for the values that name the coupling", "program": "dft", "known_error": "In our tests on 150 semiconductors to which it gave 1 to 4 eV, HSE06 missed the measured gap by 0.3 eV on average, and was up to about 1 eV too narrow in ionic ones."}, "notes": ["In our tests on 16 gaps under 4 eV, HSE06 with the coupling was 0.2 eV narrower than measured on average, and it can be 1 eV narrower in an ionic crystal."], "values": {"band_gap_eV": 1.51, "gap_type": "direct", "valence_top_at": "Γ", "conduction_bottom_at": "Γ", "least_direct_gap_eV": 1.51, "band_gap_with_spin_orbit_eV": 1.43}, "structure": {"origin_choice": 2, "cell": {"a": 4.098, "c": 9.123}, "sites": [["Sr", "2c", 0.25, 0.25, 0.3467], ["Zn", "2a", 0.75, 0.25, 0], ["As", "2c", 0.25, 0.25, 0.8317], ["F", "2b", 0.75, 0.25, 0.5]], "relaxed_in": "r²SCAN", "starting_structure": "a calculated one from the Materials Project"}, "ground_state": {"method": "r²SCAN", "program": "dft", "energy_above_hull_meV_per_atom": 0, "band_gap_eV": 1.07, "magnetic_order": "none"}, "notes_on_the_results": {"notes": ["The gap with spin–orbit coupling is HSE06's, less the 0.08 eV that the coupling takes from the gap in r²SCAN on this structure."]}, "run_times": {"this_property": ["HSE06 single point (8 atoms, 147 k-points): 16 s on 16 vCPUs (AMD EPYC).", "r²SCAN+SOC single point with band energies (8 atoms, 64 k-points, with a search for the band edges): 53 s on 16 vCPUs (AMD EPYC).", "Together these used 18 vCPU-minutes.", "Of these, the runs added for a study of the band edges with spin–orbit coupling used 14 vCPU-minutes."]}}